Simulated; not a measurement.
{"formula": "Ca10(AsO4)6Se", "space_group": "P-3", "property": "refractive index and optical absorption", "method": {"name": "r²SCAN by independent particles, moved to HSE06's gap, without excitons, local fields, phonons or spin–orbit coupling", "program": "dft", "known_error": "In our tests on 54 crystals with direct gaps over 1.2 eV, it missed the refractive index measured below the gap by 3% on average, while Abbe numbers were about a quarter too high, and absorption near the edge was often only half the measured."}, "notes": ["The remaining notes are on the crystal's structure and ground state.", "The gap in r²SCAN is typically 20 to 30% too narrow, by our tests."], "caution": "Some of these results are doubtful; see the notes after them.", "structure": {"cell": {"a": 9.757, "c": 6.983}, "sites": [["Ca", "2d", "1/3", "2/3", 0.0012], ["Ca", "2d", "1/3", "2/3", 0.4845], ["Ca", "6g", 0.019, 0.2628, 0.2588], ["As", "6g", 0.025, 0.3995, 0.7513], ["O", "6g", 0.0712, 0.2932, 0.5997], ["O", "6g", 0.1005, 0.402, 0.9683], ["O", "6g", 0.1158, 0.5932, 0.6871], ["O", "6g", 0.1742, 0.688, 0.252], ["Se", "1a", 0, 0, 0]], "relaxed_in": "r²SCAN", "starting_structure": "a guess, made by putting other elements into another crystal's structure, and relaxing or resizing it with learned potentials"}, "values": {"refractive_index_at_long_wavelengths": 1.79, "electronic_permittivity": 3.21, "refractive_index_at_589_nm": 1.82, "birefringence_at_long_wavelengths": 0.0, "birefringence_at_589_nm": 0.001, "abbe_number": 41, "onset_of_direct_absorption_at_1_per_μm_eV": 4.63, "onset_above_band_gap_eV": 0.43, "onset_of_direct_absorption_at_10_per_μm_eV": 5.89, "direct_absorption_at_589_nm_per_μm": 0, "efficiency_of_an_ideal_solar_cell_0.5_μm_thick_by_direct_absorption_percent": 0.0}, "ground_state": {"method": "r²SCAN", "program": "dft", "energy_above_hull_meV_per_atom": 0, "magnetic_order": "none"}, "notes_on_the_results": {"notes": ["Every transition is moved up by 0.77 eV, which makes the least direct gap 4.22 eV, as in HSE06. The band gap in HSE06 is 4.19 eV, and without phonons nothing is absorbed between the two.", "The transition across r²SCAN's least direct gap, at Γ, is weak: its Kane energy 2|p|²/m is 0.53 eV, as a mean over polarisations (0.79 across c and 0.00 along c). That is summed over the 2 transitions within about 0.03 eV of the lowest. The first transition at that point whose mean Kane energy is 1 eV or more lies 1.73 eV higher.", "Direct absorption that is under 1 per μm, but can still matter in a thick piece, begins at the least direct gap of 4.22 eV.", "Some polarisation reaches 1 per μm at 4.37 eV, and at 4.66 eV all of them do, a spread of 0.30 eV. By axis, it is first reached at 4.37 eV across c and 4.66 eV along c.", "Up to 11 eV, the mean ε₂, smoothed by 0.1 eV, has a peak of 3.9 at 9.1 eV.", "Spin–orbit coupling, which is left out, narrows the band gap by 0.09 eV, and may move the onsets by as much.", "The onsets share the error of HSE06's gap. In our tests on crystals other than halides to which it gave 4 to 6 eV, HSE06 missed 14 measured band gaps by 0.4 eV on average, nearly always too narrow, and 28 edges of absorption by as much, either way."]}, "run_times": {"this_property": ["HSE06 single point with band energies (41 atoms, 9 k-points, bands at 3 k-points): 36 s on 16 vCPUs (AMD EPYC).", "r²SCAN single point with independent-particle optics (41 atoms, 36 k-points, 348 bands, k·p interpolation between the k-points): 71 s on 16 vCPUs (AMD EPYC).", "r²SCAN single point with independent-particle optics (41 atoms, 36 k-points, 1 k-point for the optics, 114 empty bands): 29 s on 16 vCPUs (AMD EPYC).", "Together these used 36 vCPU-minutes."]}}